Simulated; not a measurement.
{"material": "R-3m SrSn₂As₂(0001) on P-6m2 ZrTe(10-11)", "family": "joints between two conductors", "design": {"substrate": "ZrTe", "film": "SrSn2As2", "fit": 1}, "method": "One abrupt interface between two stoichiometric slabs in vacuum, at 0 K, with the film strained to the substrate. Indices are on the axes of each space group's standard setting. Each crystal was relaxed beforehand in r²SCAN+rVV10 in VASP. The learned potential PET-MAD ranked its faces and endings, and with D3 chose the arrangement, and but for magnetic metals and some other magnets set the film's thinning and inner displacements and each slab's far face, which DFT holds as they are. r²SCAN+rVV10 in our DFT code (PAW, 480 eV, dipole correction) relaxed up to 6 Å on each side of the interface, and the same atoms of each slab alone, for up to three pairs of endings. The values are those of the pair with the highest work of separation less the cost of its two cuts, which is the potential's less what the bare slabs gain in DFT. That pair's bare substrate is then looked up in a table, made once beforehand, of the slabs that this library's calculations relaxed for the same cut of that face. The lowest in the same cell and on the same k-mesh is taken, unless one on another mesh, or in a smaller cell that tiles this one, is clearly lower. Any with more paired anions is passed over. The table's slab is run as it stands, in this cell and on this k-mesh, and here it's 0.44 J/m² lower than the search's own. So the work of separation, the substrate's bare levels and the contact potential are that slab's. The bare film is the search's own, and may not be its lowest.", "check_against_measurements": {"summary": "The works were compared with published values for 30 pairs. The 6 pairs of solid elements, whose values rest on estimated surface energies, were 0.27 J/m² off (root mean square), but the 24 of a metal on a carbide, nitride or boride, mostly measured as liquid drops and then raised by 28% (the median by which the solid metals' calculated surface energies exceed their liquids' measured surface tensions), were 1.3 J/m² too high on average, and their differences hardly beat predicting none (1.15 against 1.26 J/m²). The work functions of 41 faces, nearly all of elements, were 0.31 eV off, and 0.11 eV too low on average. Works between other compounds, and the distance, are unchecked. About a fifth of the library was added after this comparison: most of its magnets, ordered alloys and semimetals, every crystal of over 24 atoms, and those with Pr, Nd or a noble gas.", "properties": {"work of separation": {"bar": "missed, with an error in a change of 1.18 J/m², against a bar of 0.45 and 1.44 for predicting no change", "least_change_taken_as_resolved": "1.45 J/m²"}, "contact potential": {"bar": "missed, with an error in a change of 0.41 eV, against a bar of 0.30 and 0.82 for predicting no change", "least_change_taken_as_resolved": "0.45 eV"}}}, "warnings": ["Nothing tests how far the two crystals would react in time, or whether this interface could be grown. Other faces, endings or oxygen contents can give very different values."], "caution": "Some of these results are doubtful; see the notes after them.", "substrate": {"formula": "ZrTe", "space_group": "P-6m2", "lattice_lengths_A": [3.785, 3.785, 3.873], "face": "(10-11)", "cells_in_the_ending": 1, "outer_planes_before_relaxing": "Zr, Te at 0.4 Å, Zr at 2.5 Å, Te at 2.9 Å", "on_the_relaxed_bare_face": "each element's outermost atom lies at a depth of 0.0 Å for Te and 0.9 Å for Zr", "bare_work_function_eV": 3.74}, "film": {"formula": "SrSn2As2", "space_group": "R-3m", "lattice_lengths_A": [4.23, 4.23, 26.685], "face": "(0001)", "cells_in_the_ending": 1, "outer_planes_before_relaxing": "Sn, As at 1.4 Å", "on_the_relaxed_bare_face": "each element's outermost atom lies at a depth of 0.0 Å for Sn, 1.4 Å for As and 3.4 Å for Sr", "note": "The lattice lengths are the unstrained crystal's, and the bare levels the strained film's.", "bare_work_function_eV": 3.82}, "fit": "5 cells of SrSn₂As₂(0001) on 4 of ZrTe(10-11), with [10-10] along [1-210], in 76.8 Å² and 90 atoms; the film is strained by +3.3% and −4.0% in the plane and +0.7% along its normal", "values": {"work_of_separation_J_per_m2": 0.73, "shortest_distance_across_A": 2.92, "contact_potential_eV": 0.08}, "standard_errors": {"contact_potential_eV": 0.14}, "definitions": {"work_of_separation_J_per_m2": "The energy to part the interface into two relaxed slabs, with the film still strained.", "shortest_distance_across_A": "The shortest distance between an atom of the substrate and one of the film.", "contact_potential_eV": "The film's work function less the substrate's, on the bare faces that join.", "standard_errors": "Rough allowances for tied endings, a field in a slab, charge in r²SCAN's bands or a semimetal's gap on the k-mesh. They aren't statistical, and leave out the method's own error."}, "search": ["the learned potential PET-MAD, with D3's dispersion, relaxed 32 placings, and has a work of separation of 1.28 J/m² for this one, against its own bare slabs", "ZrTe ends, before relaxing and in one cell of its face, in Zr, Te at 0.4 Å, Zr at 2.5 Å, Te at 2.9 Å", "SrSn₂As₂ ends, before relaxing and in one cell of its face, in Sn, As at 1.4 Å"], "other_endings": [], "bonding": "shortest distance across 2.92 Å (Sn–Zr, the film's atom first); contacts within 1.17 times their covalent radii and 0.7 Å of both atoms' shortest: Sn–Zr 10.4 per nm² at 2.92–3.50 Å, As–Zr 1.3 per nm² at 3.01 Å", "structure": {"cell_A": [[7.571, 0.0, 0.0], [-3.785, 10.149, 0.0], [0.0, 0.0, 43.2]], "symbols": "Te Zr Te Zr Te Zr Te Zr Te Zr Te Zr Te Zr Te Zr Te Zr Te Zr Te Zr Te Zr Te Zr Te Zr Te Zr Te Zr Te Zr Te Zr Te Zr Te Zr Sn As Sr As Sn Sn As Sr As Sn Sn As Sr As Sn Sn As Sr As Sn Sn As Sr As Sn Sn As Sr As Sn Sn As Sr As Sn Sn As Sr As Sn Sn As Sr As Sn Sn As Sr As Sn", "substrate_atoms": 40, "positions_from_the_learned_potential_A": [[1.89, 3.92, 7.27], [-0.0, 1.85, 8.02], [1.89, 0.88, 9.94], [1.89, 3.76, 10.26], [-0.0, 3.02, 12.42], [1.89, 0.84, 12.84], [0.0, 0.08, 14.95], [0.03, 2.97, 15.36], [1.92, 2.29, 17.56], [0.12, 0.04, 17.9], [-0.0, 8.99, 7.27], [-1.89, 6.92, 8.02], [0.0, 5.95, 9.94], [0.0, 8.83, 10.26], [-1.89, 8.1, 12.42], [0.0, 5.91, 12.84], [-1.89, 5.14, 14.87], [-1.91, 8.03, 15.35], [-0.05, 7.34, 17.5], [-1.83, 5.03, 17.7], [5.68, 3.92, 7.27], [3.79, 1.85, 8.02], [5.68, 0.88, 9.94], [5.68, 3.76, 10.26], [3.79, 3.02, 12.42], [5.68, 0.84, 12.84], [3.78, 0.07, 14.87], [3.78, 2.95, 15.35], [5.68, 2.18, 17.41], [3.67, 0.02, 17.7], [3.78, 8.99, 7.27], [1.89, 6.92, 8.02], [3.79, 5.95, 9.94], [3.79, 8.83, 10.26], [1.89, 8.1, 12.42], [3.79, 5.91, 12.84], [1.9, 5.17, 14.94], [1.89, 8.05, 15.38], [3.79, 7.32, 17.51], [1.84, 5.14, 17.89], [1.23, 6.94, 35.93], [-1.28, 6.94, 34.54], [0.02, 8.97, 32.6], [1.33, 6.94, 30.63], [2.58, 8.97, 29.26], [0.11, 8.97, 27.0], [1.36, 6.94, 25.64], [-1.18, 6.96, 23.8], [0.08, 8.86, 21.72], [1.56, 6.71, 20.54], [5.01, 0.85, 35.93], [2.5, 0.85, 34.54], [3.81, 2.88, 32.6], [5.12, 0.85, 30.63], [6.36, 2.88, 29.26], [3.89, 2.88, 27.0], [5.15, 0.85, 25.64], [2.62, 0.85, 23.69], [3.91, 2.78, 21.83], [4.79, 0.78, 20.32], [-2.56, 8.97, 35.93], [2.5, 8.97, 34.54], [0.02, 0.85, 32.6], [-2.45, 8.97, 30.63], [2.58, 0.85, 29.26], [0.11, 0.85, 27.0], [-2.43, 8.97, 25.64], [2.62, 8.97, 23.62], [-0.12, 1.14, 20.76], [-2.19, 9.0, 20.21], [5.01, 4.91, 35.93], [2.5, 4.91, 34.54], [3.81, 6.94, 32.6], [5.12, 4.91, 30.63], [-1.21, 6.94, 29.26], [3.89, 6.94, 27.0], [5.15, 4.91, 25.64], [2.79, 4.88, 23.75], [4.06, 6.97, 21.63], [4.06, 4.67, 20.06], [1.23, 2.88, 35.93], [6.29, 2.88, 34.54], [0.02, 4.91, 32.6], [1.33, 2.88, 30.63], [2.58, 4.91, 29.26], [0.11, 4.91, 27.0], [1.36, 2.88, 25.64], [6.47, 2.87, 23.6], [0.32, 5.02, 22.14], [-0.19, 3.87, 19.92]], "relaxed_positions_A": [[1.89, 3.92, 7.27], [-0.0, 1.85, 8.02], [1.89, 0.88, 9.94], [1.89, 3.76, 10.26], [0.0, 3.02, 12.42], [1.89, 0.84, 12.84], [0.01, 0.1, 14.95], [0.03, 3.0, 15.37], [1.93, 2.28, 17.53], [0.12, 0.03, 17.92], [-0.0, 8.99, 7.27], [-1.89, 6.92, 8.02], [0.0, 5.95, 9.94], [0.0, 8.83, 10.26], [-1.89, 8.1, 12.42], [0.0, 5.91, 12.84], [-1.9, 5.15, 14.86], [-1.92, 8.04, 15.36], [-0.06, 7.34, 17.5], [-1.83, 5.03, 17.69], [5.68, 3.92, 7.27], [3.79, 1.85, 8.02], [5.68, 0.88, 9.94], [5.68, 3.76, 10.26], [3.79, 3.02, 12.42], [5.68, 0.84, 12.84], [3.78, 0.07, 14.87], [3.76, 2.96, 15.34], [5.68, 2.17, 17.38], [3.66, 0.01, 17.7], [3.78, 8.99, 7.27], [1.89, 6.92, 8.02], [3.79, 5.95, 9.94], [3.79, 8.83, 10.26], [1.89, 8.1, 12.42], [3.79, 5.91, 12.84], [1.9, 5.19, 14.94], [1.9, 8.06, 15.4], [3.8, 7.32, 17.53], [1.83, 5.14, 17.88], [1.24, 6.87, 35.92], [-1.27, 6.87, 34.53], [0.04, 8.9, 32.6], [1.35, 6.87, 30.62], [2.59, 8.9, 29.25], [0.12, 8.9, 27.0], [1.38, 6.87, 25.63], [-1.15, 6.9, 23.8], [0.14, 8.77, 21.7], [1.62, 6.65, 20.55], [5.03, 0.78, 35.92], [2.52, 0.78, 34.53], [3.82, 2.81, 32.6], [5.13, 0.78, 30.62], [6.38, 2.81, 29.25], [3.91, 2.81, 27.0], [5.16, 0.78, 25.63], [2.65, 0.76, 23.65], [3.87, 2.72, 21.8], [4.79, 0.73, 20.34], [-2.54, 8.9, 35.92], [2.52, 8.9, 34.53], [0.04, 0.78, 32.6], [-2.44, 8.9, 30.62], [2.59, 0.78, 29.25], [0.12, 0.78, 27.0], [-2.41, 8.9, 25.63], [2.66, 8.89, 23.55], [-0.1, 1.11, 20.72], [-2.17, 8.97, 20.27], [5.03, 4.84, 35.92], [2.52, 4.84, 34.53], [3.82, 6.87, 32.6], [5.13, 4.84, 30.62], [-1.19, 6.87, 29.25], [3.91, 6.87, 27.0], [5.16, 4.84, 25.63], [2.79, 4.82, 23.74], [4.14, 6.85, 21.61], [4.07, 4.61, 20.05], [1.24, 2.81, 35.92], [6.3, 2.81, 34.53], [0.04, 4.84, 32.6], [1.35, 2.81, 30.62], [2.59, 4.84, 29.25], [0.12, 4.84, 27.0], [1.38, 2.81, 25.63], [6.48, 2.8, 23.52], [0.33, 4.99, 22.13], [-0.17, 3.82, 19.89]], "largest_force_eV_per_A": 0.066}, "notes_on_the_results": {"warnings": ["SrSn₂As₂ has few states at its Fermi level, which its faces, strain or doping can therefore move, and it's calculated without spin–orbit coupling. On this k-mesh its slab shows a gap of 0.28 eV, within which that level is unsure, and the standard errors allow half of it.", "The joined cell has rearranged, moving an atom of Sn in SrSn₂As₂ by 1.9 Å, and another search could end elsewhere.", "Alone, the slab of ZrTe has rearranged, moving an atom of Zr by 2.4 Å. Its bare levels are that slab's, and the work is measured against it.", "The method joins the film to the table's slab again only where under 0.5 J/m² of work is left, so this joined cell is the search's own, and may not be the lowest. A lower one would have a higher work, and could have another line-up and dipole.", "The comparison with measurements had each search's own bare slabs and joined cell, so it doesn't test a work that is found this way."]}, "run_times": ["structure search with the learned potential PET-MAD and D3 (90 atoms): 131 s on 16 vCPUs (AMD EPYC).", "r²SCAN+rVV10 relaxation of a slab in our DFT code, 3 runs (40 to 90 atoms): 26 to 131 s each on 16 vCPUs (AMD EPYC).", "r²SCAN+rVV10 single point of a slab in our DFT code (90 atoms): 368 s on 60 vCPUs (Intel Xeon).", "r²SCAN+rVV10 single point of a slab in our DFT code, 2 runs (40 to 50 atoms): 36 to 187 s each on 16 vCPUs (AMD EPYC).", "r²SCAN+rVV10 single point of the table's slab in our DFT code (40 atoms): 87 s on 16 vCPUs (Intel Xeon)."]}